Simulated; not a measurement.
{"formula": "CeOsP2", "space_group": "R-3m", "property": "Bader charges", "method": {"name": "r²SCAN, with Bader's analysis of the density", "program": "our DFT code", "known_error": "In our tests on over 100 crystals, our DFT code's and VASP's mean charges of an element differed by 0.01 e in the median, and by about 0.3 e at most, in perchlorates, where our DFT code's match a calculation with all the electrons."}, "notes": ["A Bader charge is not an oxidation state: in a salt it's usually smaller, and in an alloy it also counts how the atoms share the space.", "Our own script averages the atoms' charges, and gives any maximum of the density on a bond between two like atoms of a non-metal or metalloid to those atoms.", "The values leave out spin–orbit coupling.", "The remaining notes are on the crystal's structure and ground state.", "r²SCAN leaves the 4f electron of trivalent Ce at the Fermi level, which can make an insulator a metal. A partly filled 4f shell has several states in r²SCAN, and a calculation can end in one that is up to 0.1 eV per atom above the lowest."], "caution": "The crystal's structure or ground state is in some doubt; see the notes after the results.", "values": {"mean_charges_e": {"Ce": 1.58, "Os": -0.1, "P": -0.74}, "mean_basin_volumes_Å3": {"Ce": 18.4, "Os": 17.7, "P": 17.0}}, "structure": {"cell": {"a": 3.893, "c": 16.022}, "sites": [["Ce", "3a", 0, 0, 0], ["Os", "3b", 0, 0, 0.5], ["P", "6c", 0, 0, 0.2271]], "relaxed_in": "r²SCAN", "starting_structure": "a calculated one from the Alexandria database"}, "ground_state": {"method": "r²SCAN", "program": "our DFT code", "energy_above_hull_meV_per_atom": 74, "magnetic_order": "none"}, "notes_on_the_results": {"notes": ["The remaining notes are on the crystal's structure and ground state.", "In r²SCAN, a gap as narrow as this crystal's is often half the real one, or less."]}, "run_times": {"this_property": ["Our DFT code, r²SCAN single point with Bader charges (4 atoms, 675 k-points): 10 s on 4 vCPUs (AMD EPYC)."]}}